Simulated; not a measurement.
{"formula": "MgRh5Al4", "space_group": "P4/mmm", "property": "plasma frequency and Fermi velocity", "method": {"name": "r²SCAN", "program": "The DFT code and BoltzTraP2 26.3.1", "known_error": "In our tests on 28 metals, its plasma frequencies missed the measured ones by 13% in the median and were mostly too high, most of all in the magnets Fe and FeSn, at 1.7 and 2.6 times the measured."}, "notes": ["BoltzTraP2 interpolated the bands from 156 irreducible k-points. The sums over the Fermi surface are at 300 K, without spin–orbit coupling. The plasma frequency is Drude's, unscreened. All electrons are taken to have one mean free path λ, which isn't calculated. Correlations that make electrons heavier are left out."], "structure": {"cell": {"a": 2.989, "c": 15.079}, "sites": [["Mg", "1a", 0, 0, 0], ["Rh", "1d", 0.5, 0.5, 0.5], ["Rh", "2h", 0.5, 0.5, 0.1098], ["Rh", "2h", 0.5, 0.5, 0.3041], ["Al", "2g", 0, 0, 0.2011], ["Al", "2g", 0, 0, 0.4005]], "relaxed_in": "r²SCAN", "starting_structure": "a calculated one from the Open Quantum Materials Database"}, "values": {"plasma_frequency_eV": 4.43, "rms_fermi_velocity_1e5_m_per_s": 8.48, "resistivity_times_mean_free_path_1e-16_ohm_m2": 23.6, "lowest_plasma_frequency_eV": 4.03, "highest_plasma_frequency_eV": 4.61, "resistivity_times_mean_free_path_along_best_axis_1e-16_ohm_m2": 21.9, "resistivity_times_mean_free_path_along_worst_axis_1e-16_ohm_m2": 27.9}, "ground_state": {"method": "r²SCAN", "program": "dft", "energy_above_hull_meV_per_atom": 13, "magnetic_order": "none"}, "notes_on_the_results": {"notes": ["The plasma frequency is 4.61 eV in the ab plane and 4.03 along c, with a root mean square of 4.43. On their own k-mesh, these sums have 0.14 states per eV and atom at the Fermi level.", "The resistivity times λ is 21.9 × 10⁻¹⁶ Ω m² in the ab plane and 27.9 along c, with a harmonic mean of 23.6."]}, "run_times": {"this_property": ["r²SCAN single point with band energies (10 atoms, 324 k-points, bands at 70 k-points): 14 s on 4 vCPUs (AMD EPYC).", "r²SCAN single point with band energies, 2 runs (10 atoms, 324 k-points): 8 s (bands at 156 k-points) and 14 s (bands at 320 k-points) on 16 vCPUs (AMD EPYC).", "BoltzTraP2, band interpolation and Boltzmann transport, 2 runs (10 atoms): 15 s (11 bands, 70 irreducible k-points) and 15 s (12 bands, 156 irreducible k-points) on 4 vCPUs (AMD EPYC).", "Together these used 8.8 vCPU-minutes."]}}